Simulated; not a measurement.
{"formula": "NaLi2CrCl6", "space_group": "C2/c", "property": "band gap", "method": {"name": "HSE06, without phonons or spin–orbit coupling", "program": "dft", "known_error": "In our tests on 44 magnetic insulators of 3d metals, HSE06 missed the measured gap, mostly an edge of absorption, by 0.7 eV on average, and was usually too wide."}, "notes": ["HSE06's band edges were sought on its k-mesh, at points where the ground state's bands lie at or near their edges, and where its own levels pointed to a narrower gap. So a place that symmetry doesn't fix is usually taken from those bands, and is only rough.", "Excitations within a partly filled d shell can absorb light far below this gap.", "Coordinates of k are in the reciprocal axes of the conventional cell.", "The remaining notes are on the crystal's structure and ground state.", "r²SCAN+U can choose the wrong magnetic order, or give one to a crystal that really has none."], "caution": "The crystal's structure or ground state is in some doubt; see the notes after the results.", "values": {"band_gap_eV": 3.79, "gap_type": "indirect", "valence_top_at": "near k = (0.67, 0, −0.47)", "conduction_bottom_at": "Γ", "least_direct_gap_eV": 3.85, "least_direct_gap_at": "zone-boundary point k = (0.5, 0.5, −0.5)", "sizes_of_the_largest_moments_within_atomic_spheres_μB": {"Cr": 2.77}}, "structure": {"cell": {"a": 11.766, "b": 11.293, "c": 6.664, "beta": 97.67}, "sites": [["Na", "4e", 0, 0.0849, 0.25], ["Li", "8f", 0.1715, 0.4068, 0.3025], ["Cr", "4e", 0, 0.7377, 0.25], ["Cl", "8f", 0.1104, 0.2565, 0.0706], ["Cl", "8f", 0.1197, 0.1097, 0.6384], ["Cl", "8f", 0.1231, 0.4079, 0.6403]], "relaxed_in": "r²SCAN+U (U = 1 eV on Cr)", "starting_structure": "a calculated one from the Alexandria database"}, "ground_state": {"method": "r²SCAN+U", "program": "dft", "energy_above_hull_meV_per_atom": 32, "band_gap_eV": 2.6, "magnetic_order": "antiferromagnetic", "kind_of_order_is_decided_in_this_method": false}, "notes_on_the_results": {"notes": ["The remaining notes are on the crystal's structure and ground state.", "The magnetic order is undecided, since the lowest states are too close to rank with confidence.", "The gap depends on the order: in r²SCAN+U and on the same k-points, another state, with a net moment of 3.0 μB per formula unit, has a gap that is 0.26 eV narrower."]}, "run_times": {"this_property": ["HSE06 single point with band energies (20 atoms, 16 k-points, bands at 1 k-point, spin-polarised): 52 s on 16 vCPUs (Intel Xeon)."]}}